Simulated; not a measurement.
{"formula": "Y3IrO6", "space_group": "R-3", "property": "surface energy and band edges", "of": {"face": "(1 0 -1 1)", "terminations": ["half a plane of O, with Y at 0.45 Å beneath it as cut", "half a plane of O, with Y at 0.67 Å beneath it as cut"]}, "method": {"name": "r²SCAN on a slab", "program": "dft"}, "notes": ["The cut leaves half of one plane on each side, and a face that ends in a whole plane can have very different values.", "The cut breaks 16.7 Y–O (2.21 to 2.99 Å) and 3.6 Ir–O (2.07 to 2.11 Å) bonds per nm², for the two new faces together.", "The slab's two sides differ, so its energy and stress are their means, and any pair of numbers is in the order of the terminations.", "The slab is bare and stoichiometric. A learned potential (PET-OMat) chose its cut.", "The values leave out spin–orbit coupling.", "The remaining notes are on the crystal's structure and ground state.", "In our tests on compounds of Rh, Ir, Pd, Pt or Au with oxygen or a halogen, the gap in r²SCAN was typically 30 to 50% narrower than HSE06's, which may itself be too wide.", "With spin–orbit coupling a gap in r²SCAN is usually too narrow, so it needn't be nearer the real one than the gap without."], "caution": "Some of these results are doubtful; see the notes after them.", "values": {"mean_surface_energy_J_per_m2": null, "ionisation_energy_eV": null, "electron_affinity_eV": null}, "structure": {"cell": {"a": 9.669, "c": 9.996}, "sites": [["Y", "18f", 0.0464, 0.267, 0.1865], ["Ir", "3a", 0, 0, 0], ["Ir", "3b", 0, 0, 0.5], ["O", "18f", 0.0305, 0.197, 0.8939], ["O", "18f", 0.0366, 0.2094, 0.4017]], "relaxed_in": "r²SCAN", "starting_structure": "a calculated one from the Alexandria database", "slab": {"atoms": 120, "thickness_A": 19.3, "surface_cell": {"a": 6.5, "b": 13.0, "gamma": 83.9}}}, "ground_state": {"method": "r²SCAN", "program": "dft", "energy_above_hull_meV_per_atom": 78, "magnetic_order": "none"}, "notes_on_the_results": {"notes": ["As cut, the slab has an electric field inside, from a polar cut or from charge that passes between its sides, and it wasn't relaxed. Another termination of this face needn't have one. Such a field tilts a slab's levels, and makes its energy depend on its thickness. So its figures are unreliable, and none is given as a value."], "on_the_method": {"known_error": "None applies, since it gives no value."}}, "run_times": {"this_property": ["The learned potential PET-OMat, first guess at the structure, which DFT may not use (20 atoms): 10 s on 4 vCPUs (AMD EPYC).", "The learned potential PET-OMat, screening and relaxations of candidate slabs, 5 runs: from 8 s (at most 128 atoms) to 7.6 min (at most 128 atoms, 13 faces) on 16 vCPUs, summing to 15 min.", "r²SCAN single point, 7 runs: from 6 s (20 atoms, 4×4×4 k-mesh) to 4.5 min (120 atoms, 9 k-points, cell with vacuum) on 4 vCPUs, summing to 17 min.", "r²SCAN single point, 13 runs: from 6 s (40 atoms, 32 k-points) to 17 min (200 atoms, 24 k-points, cell with vacuum) on 16 vCPUs, summing to 64 min.", "r²SCAN single point, 3 runs: from 4 s (20 atoms, 720 k-points) to 9 s (60 atoms, 81 k-points, cell with vacuum) on one H100 GPU, summing to 20 s.", "r²SCAN relaxation in a fixed cell, 9 runs (cell with vacuum): from 39 s (80 atoms, 6 k-points, 9 steps) to 11 min (180 atoms, 12 k-points, 7 steps) on 16 vCPUs, summing to 41 min.", "r²SCAN single point with band energies, 3 runs (cell with vacuum): from 6.2 min (200 atoms, 24 k-points, bands at 14 k-points) to 9.9 min (120 atoms, 45 k-points, bands at 17 k-points) on 16 vCPUs, summing to 24 min.", "r²SCAN single point with band energies (20 atoms, 54 k-points, bands at 1 k-point): 11 s on 4 vCPUs (Intel Xeon Platinum 8488C).", "HSE06 single point with band energies (20 atoms, 54 k-points, bands at 1 k-point): 17 s on 16 vCPUs (AMD EPYC).", "HSE06 single point, 2 runs (cell with vacuum): 8.2 min (80 atoms, 8 k-points) and 18 min (120 atoms, 4 k-points) on 16 vCPUs.", "Together these used 47 vCPU-hours and 20 s of an H100.", "These runs were for 6 cuts of its faces together."]}}